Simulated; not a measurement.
{"formula": "CrCoNi14", "space_group": "Amm2", "property": "magnetic ground state among collinear orders", "method": {"name": "r²SCAN", "program": "dft", "known_error": "On metals of V to Ni other than oxides and halides in our tests, it told rightly whether a magnet has a net moment or is an antiferromagnet in 82 of 96, made strong magnets' net moments 14% too large on average, and gave moments to 13 of 22 that have no magnetic order. Its competing phases and elements may have used any of our builds. Put on one zero, their energies agreed within 0.13 meV per atom in nine of ten, but about one magnetic run in fifty ended in another state."}, "notes": ["The moments are spins alone, and a site's is that within a sphere whose radius is about 0.4 of its atom's shortest bond.", "A label such as Ni1 counts that element's sites, in the structure's order.", "Moments that are too large can reverse the polarisation's sign, as they do in iron.", "r²SCAN puts the magnetic metals Cr, Fe and Co too low in energy beside many of their compounds, so one that has been made can seem unstable, most of all where that element is among its competing phases.", "In our tests r²SCAN made most magnetic metals' net moments too large, a few by over half. A weak moment can be several times too large, and even a large one may not be real."], "caution": "Some of these results are doubtful; see the notes after them.", "values": {"magnetic_order": "ferromagnetic", "kind_of_order_is_decided_in_this_method": true, "net_moment_μB_per_formula_unit": 14.31, "magnetisation_T": 0.97, "site_moments_μB": {"Cr": 2.54, "Co": 1.88, "Ni1": 0.75, "Ni2": 0.79, "Ni3": 0.73, "Ni4": 0.89, "Ni5": 0.67, "Ni6": 0.8, "Ni7": 0.75}, "spin_polarisation_at_fermi_level_percent": -55, "list_of_orders": [{"order": "parallel spins", "energy_meV_per_magnetic_atom": 0}, {"order": "Co opposed to Cr (spins opposed in none of the Co–Ni4 pairs at 2.44 Å, all of the Co–Cr pairs at 2.47 Å, none of the Ni4–Ni4 pairs at 4.09 Å and all of the Co–Cr pairs at 4.28 Å)", "energy_meV_per_magnetic_atom": 4.6}, {"order": "spins opposed in none of the Co–Ni4 pairs at 2.44 Å, none of the Co–Cr pairs at 2.47 Å, all of the Ni4–Ni4 pairs at 4.09 Å and none of the Co–Cr pairs at 4.28 Å", "energy_meV_per_magnetic_atom": 21}, {"order": "Co opposed to Cr (spins opposed in all of the Co–Ni4 pairs at 2.44 Å, all of the Co–Cr pairs at 2.47 Å, none of the Ni4–Ni4 pairs at 4.09 Å and all of the Co–Cr pairs at 4.28 Å)", "energy_meV_per_magnetic_atom": 29}]}, "structure": {"cell": {"a": 8.094, "b": 4.942, "c": 8.562}, "sites": [["Cr", "2a", 0, 0, 0], ["Co", "2a", 0, 0, 0.4994], ["Ni", "2b", 0.5, 0, 0.1693], ["Ni", "2b", 0.5, 0, 0.6685], ["Ni", "4c", 0.2522, 0, 0.8359], ["Ni", "4c", 0.2472, 0, 0.3368], ["Ni", "4d", 0, 0.249, 0.7494], ["Ni", "4e", 0.5, 0.2507, 0.9176], ["Ni", "8f", 0.2513, 0.2509, 0.0859]], "relaxed_in": "r²SCAN", "starting_structure": "a calculated one from the Alexandria database"}, "ground_state": {"method": "r²SCAN", "program": "dft", "energy_above_hull_meV_per_atom": 49}, "notes_on_the_results": {"notes": ["By their coarse meshes of k-points, the list's energies can be several meV off.", "The polarisation is averaged over about 0.1 eV, and is negative since it favours the minority spin.", "This is the lowest state found from 27 collinear starts. The list's distances and energies, per Cr or Co or Ni atom, are from rougher runs with fewer k-points, on the structure relaxed from parallel spins. With the two compared states relaxed and with the full k-points, the best other state lies 4.2 meV per Cr or Co or Ni atom higher. The list leaves out further states, from +28 up."]}}